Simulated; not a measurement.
{"formula": "BaMgBi3", "space_group": "Pbcm", "property": "relaxed structure and formation energy", "method": {"name": "r²SCAN+rVV10", "program": "dft"}, "notes": ["A learned potential took the relaxation's first steps, and DFT finished it. No distortion of lower symmetry was looked for, except any that an order of spins or orbitals brings, so the crystal may be unstable against one.", "The hull is built from a list of measured and predicted phases of these elements, in the same method. Most of those were relaxed by a learned potential and then loosely by DFT, which in a few left the potential's cell as it was.", "Without spin–orbit coupling, which lowers free atoms of Tl, Pb, Bi and Po, the cohesive energy is too high.", "The states at the Fermi level are averaged over about 0.1 eV.", "A label such as Bi1 counts that element's sites, in the structure's order.", "The formation energy is relative to bcc Ba, hcp Mg and rhombohedral Bi.", "Our list of phases has no other structure of this formula, so none was compared."], "structure": {"cell": {"a": 15.088, "b": 6.541, "c": 6.753}, "sites": [["Ba", "4d", 0.1895, 0.0115, 0.25], ["Mg", "4c", 0.6016, 0.25, 0], ["Bi", "4c", 0.9951, 0.25, 0], ["Bi", "4d", 0.2802, 0.505, 0.25], ["Bi", "4d", 0.4318, 0.1927, 0.25]], "relaxed_in": "r²SCAN+rVV10", "before_relaxation": {"source": "a calculated one from the Alexandria database", "space_group": "Pbcm", "cell": {"a": 15.273, "b": 6.61, "c": 6.877}, "sites": [["Ba", "4d", 0.1894, 0.0106, 0.25], ["Mg", "4c", 0.603, 0.25, 0], ["Bi", "4c", 0.9958, 0.25, 0], ["Bi", "4d", 0.2792, 0.5032, 0.25], ["Bi", "4d", 0.4338, 0.1941, 0.25]]}}, "values": {"formation_energy_eV_per_atom": -0.536, "energy_above_hull_meV_per_atom": 119, "cohesive_energy_eV_per_atom": 2.87, "band_gap_eV": 0.0, "states_at_fermi_level_per_eV_per_atom": 0.34, "unenhanced_sommerfeld_coefficient_mJ_per_K2_per_mol_of_atoms": 0.79, "density_g_per_cm3": 7.86, "volume_Å3_per_atom": 33.32, "magnetic_order": "none", "formation_energy_with_spin_orbit_eV_per_atom": -0.536, "band_gap_with_spin_orbit_eV": 0.0, "states_at_fermi_level_with_spin_orbit_per_eV_per_atom": 0.44, "dimensions_of_bonding": 3, "is_polar": false, "nearest_neighbours_Å": {"Mg–Bi": 2.93, "Bi–Bi": 3.07, "Ba–Bi": 3.51}, "neighbours": {"Ba": "9 Bi at 3.51 to 3.84 Å and 2 Mg at 3.96 Å", "Mg": "6 Bi (2 at 2.93, 2 at 3.09 and 2 at 3.39 Å), 2 Mg at 3.38 Å and 2 Ba at 3.96 Å [2 more Bi at 4.05 Å]", "Bi1": "4 Bi (2 at 3.27 and 2 at 3.38 Å) and 4 Ba (2 at 3.68 and 2 at 3.73 Å)", "Bi2": "2 Mg at 2.93 Å, 1 Bi at 3.07 Å and 4 Ba (1 at 3.51, 1 at 3.58 and 2 at 3.64 Å)", "Bi3": "3 Bi (1 at 3.07 and 2 at 3.46 Å), 4 Mg (2 at 3.09 and 2 at 3.39 Å) and 1 Ba at 3.84 Å [2 more Mg at 4.05 Å]"}, "lowest_mixture_of_other_formulas": [{"formula": "BaMgBi2", "space_group": "Imm2", "share_of_atoms": 0.8, "formation_energy_eV_per_atom": -0.819, "structure_is_from": "our own calculations"}, {"formula": "Bi", "share_of_atoms": 0.2}], "energy_above_that_mixture_meV_per_atom": 119}, "notes_on_the_results": {"notes": ["The values with spin–orbit coupling rest on a further run, with no atom moved. All the others leave it out. The coupling's change in the states at the Fermi level is only rough, above all near a band's edge, since its tetrahedra aren't corrected for the bands' curvature. The states vary steeply with energy near the Fermi level, so their average can be far from the density at that level itself.", "No moments survive from a start with parallel spins."], "on_the_method": {"known_error": "On compounds with a large volume per atom in our tests, it missed measured formation enthalpies by 0.06 eV per atom and volumes by 1.7% on average. Its competing phases and elements may have used any of our builds. Put on one zero, their energies agreed within 0.13 meV per atom in nine of ten, but about one magnetic run in fifty ended in another state."}}, "run_times": {"relaxation_and_ground_state": ["The learned potential PET-MAD, first guess at the structure, which DFT may not use (20 atoms): 13 s on 4 vCPUs (AMD EPYC).", "r²SCAN+rVV10 single point (20 atoms, 18 k-points, spin-polarised): 53 s on 4 vCPUs (Intel Xeon).", "r²SCAN+rVV10 single point, 3 runs (20 atoms): from 6 s (60 k-points, light settings) to 16 s (60 k-points, spin-polarised, light settings) on 16 vCPUs, summing to 34 s.", "r²SCAN+rVV10 relaxation (20 atoms, 60 k-points, 7 steps): 33 s on 16 vCPUs (Intel Xeon).", "r²SCAN+rVV10 single point with band energies (20 atoms, 72 k-points, bands at 94 k-points): 26 s on 16 vCPUs (AMD EPYC).", "r²SCAN+rVV10 single point with density of states (20 atoms, 36 k-points, 288-point k-mesh for the density of states): 85 s on 16 vCPUs (Intel Xeon).", "r²SCAN+rVV10+SOC single point with density of states (20 atoms, 36 k-points, 288-point k-mesh for the density of states): 97 s on 16 vCPUs (Intel Xeon).", "Together these used 78 vCPU-minutes."]}}